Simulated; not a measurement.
{"material": "amorphous Ba₀.₆In₀.₄O₁.₂ on 4H-SiC", "family": "amorphous insulators on GaN and silicon carbide", "design": {"channel": "4H-SiC", "host": "Ba", "guest": "In", "share": 0.4, "nitrogen": 0}, "what": "one cell of amorphous Ba₀.₆In₀.₄O₁.₂", "formula": "Ba27In18O54", "method": "Quenched from the melt with the learned potential PET-MAD, which also gave the vibrations, and relaxed with its cell in r²SCAN (our DFT code). The gap with vibrations is from one snapshot, so its difference from the gap at rest is noisy. A gap is at Γ. It passes over one filled level for every 20 anions, and up to as many empty ones that are spread over fewer than ten atoms. The optical permittivity is from r²SCAN in VASP.", "check_against_measurements": {"summary": "Barriers for holes were compared with 18 photoemission values from three groups, mostly of simple oxides on GaN. A change of insulator within one group's values was 0.63 eV off, against 1.03 eV for predicting no change, but among the metal oxides alone it was hardly better than predicting no change. Barriers for electrons failed the same check (1.6 eV off, no better than no change), and oxynitrides, the interface's own dipole and the other properties are unchecked.", "properties": {"barrier for holes": {"bar": "missed, with an error in a change of 0.63 eV, where 0.5 was allowed and predicting no change gives 1.03", "least_change_taken_as_resolved": "0.65 eV"}}, "failed": {"barrier for electrons": "an error in a change of 1.63 eV, against a bar of 0.50 and 1.60 for predicting no change"}}, "known_limit": "Against 12 measured cases on GaN and SiC, ten of this method's conduction edges were within about 0.8 eV, as often high as low. MgO's was about 3 eV too low, and that of an oxide of Al and Ti 1.5 eV too high. So a change in the barrier for electrons between insulators was no better than predicting none.", "caveats": ["By our own rule, a cell is partly crystallised if its cations' strongest Bragg peak is over half a perfect crystal's. Glassy ones have 0.15 to 0.4 of it, and some lie between.", "The hybrid's gaps of these glasses can miss those of real films by about 2 eV either way. Silica's is 9.9 eV against a measured 8.9 (Afanas'ev and Stesmans, 2000), and MgO's barriers on GaN are 2.3 eV for holes and 0.1 for electrons, against a measured 1.2 and 2.8 (Supardan and colleagues, 2019)."], "quench_ps": 14.1, "partly_crystallised": false, "density_g_cm3": 5.754, "optical_permittivity_zz": 3.776, "gap_ev": {"r2scan": 2.221, "hse06": 3.134, "dielectric_dependent_pbe0": 3.983, "dielectric_dependent_pbe0_with_vibrations": 3.605}, "cations": {"Ba": {"anions_around": 5.519, "median_bond_angstrom": 2.709}, "In": {"anions_around": 4.722, "median_bond_angstrom": 2.128}}, "largest_force_left_ev_angstrom": 0.053, "structure_from_learned_potential": {"lattice_angstrom": [[12.546, 0.0, 0.0], [0.0, 12.546, 0.0], [0.0, 0.0, 12.546]], "sites_fractional": [["Ba", 0.4216, 0.687, 0.4044], ["Ba", 0.651, 0.5997, 0.1165], ["Ba", 0.7149, 0.2194, 0.7252], ["In", 0.5872, 0.4703, 0.7653], ["Ba", 0.8831, 0.4139, 0.1873], ["O", 0.5258, 0.2828, 0.3924], ["O", 0.0296, 0.8165, 0.1241], ["Ba", 0.6987, 0.0186, 0.0114], ["O", 0.6765, 0.4001, 0.1339], ["O", 0.5446, 0.6104, 0.6714], ["O", 0.9682, 0.0148, 0.4857], ["O", 0.4082, 0.4485, 0.7743], ["O", 0.0245, 0.0974, 0.282], ["Ba", 0.916, 0.9191, 0.2941], ["O", 0.1287, 0.8935, 0.6687], ["O", 0.2648, 0.7993, 0.0782], ["O", 0.2616, 0.1386, 0.257], ["O", 0.8333, 0.5699, 0.0433], ["In", 0.9205, 0.1573, 0.1539], ["O", 0.8083, 0.732, 0.2124], ["In", 0.7186, 0.3438, 0.9855], ["O", 0.2627, 0.1723, 0.5726], ["Ba", 0.6388, 0.8236, 0.3029], ["O", 0.1042, 0.4141, 0.617], ["Ba", 0.6331, 0.452, 0.4378], ["O", 0.8799, 0.0137, 0.7996], ["Ba", 0.149, 0.7506, 0.2743], ["Ba", 0.3971, 0.292, 0.2396], ["O", 0.3365, 0.8957, 0.4867], ["O", 0.8039, 0.2093, 0.0404], ["In", 0.3851, 0.5665, 0.6532], ["O", 0.6138, 0.6384, 0.381], ["O", 0.3785, 0.1005, 0.9006], ["In", 0.8871, 0.6362, 0.3263], ["O", 0.2946, 0.6817, 0.7308], ["In", 0.9228, 0.1641, 0.4195], ["Ba", 0.4449, 0.2747, 0.5727], ["In", 0.4434, 0.4532, 0.9456], ["O", 0.876, 0.8564, 0.6376], ["O", 0.4959, 0.7628, 0.1708], ["Ba", 0.0195, 0.7118, 0.5902], ["O", 0.3388, 0.5732, 0.9969], ["O", 0.0124, 0.5947, 0.2106], ["In", 0.2661, 0.8081, 0.6178], ["Ba", 0.2249, 0.0664, 0.7643], ["Ba", 0.7094, 0.7015, 0.593], ["Ba", 0.7394, 0.0051, 0.535], ["O", 0.5383, 0.0746, 0.6486], ["Ba", 0.965, 0.1971, 0.876], ["O", 0.841, 0.4912, 0.3781], ["O", 0.5326, 0.1259, 0.1108], ["Ba", 0.4012, 0.9524, 0.0856], ["O", 0.889, 0.0064, 0.0937], ["O", 0.5798, 0.5513, 0.9154], ["O", 0.3825, 0.3237, 0.0274], ["O", 0.6108, 0.122, 0.8691], ["O", 0.8108, 0.3633, 0.8491], ["Ba", 0.1962, 0.4909, 0.4338], ["Ba", 0.1744, 0.741, 0.9052], ["In", 0.1255, 0.2371, 0.2735], ["O", 0.7041, 0.7631, 0.7951], ["O", 0.8713, 0.5847, 0.6409], ["O", 0.9775, 0.7463, 0.4012], ["O", 0.2214, 0.6925, 0.5031], ["O", 0.2108, 0.3766, 0.268], ["Ba", 0.1633, 0.4879, 0.1044], ["In", 0.3655, 0.6784, 0.1221], ["Ba", 0.1972, 0.0409, 0.4279], ["In", 0.4948, 0.2039, 0.9682], ["O", 0.0614, 0.2628, 0.4356], ["O", 0.8521, 0.2372, 0.2855], ["O", 0.7367, 0.0027, 0.3388], ["In", 0.4956, 0.0153, 0.8091], ["O", 0.2916, 0.6096, 0.2535], ["O", 0.114, 0.0216, 0.9401], ["O", 0.0439, 0.2697, 0.1222], ["O", 0.9371, 0.7935, 0.922], ["O", 0.3915, 0.9054, 0.7152], ["Ba", 0.2177, 0.1814, 0.0248], ["Ba", 0.8823, 0.5616, 0.8474], ["Ba", 0.5094, 0.7365, 0.8414], ["In", 0.4698, 0.9456, 0.5697], ["O", 0.5266, 0.9123, 0.936], ["O", 0.0403, 0.1433, 0.6849], ["O", 0.8123, 0.2062, 0.5365], ["O", 0.1516, 0.2659, 0.8615], ["O", 0.6323, 0.3812, 0.6391], ["O", 0.0791, 0.5702, 0.9243], ["Ba", 0.8958, 0.4081, 0.5589], ["Ba", 0.658, 0.1837, 0.272], ["O", 0.5723, 0.3375, 0.8962], ["Ba", 0.1886, 0.4451, 0.8038], ["In", 0.9832, 0.9898, 0.6511], ["In", 0.8345, 0.8545, 0.8012], ["In", 0.0014, 0.9283, 0.0043], ["In", 0.9285, 0.6926, 0.0877], ["In", 0.1223, 0.2537, 0.5936], ["O", 0.5895, 0.8597, 0.5034], ["O", 0.3853, 0.4889, 0.5107]]}, "structure_after_r2scan": {"lattice_angstrom": [[12.658, 0.178, 0.465], [0.178, 12.827, -0.036], [0.465, -0.036, 11.819]], "sites_fractional": [["Ba", 0.4411, 0.7006, 0.3919], ["Ba", 0.6659, 0.6048, 0.0993], ["Ba", 0.6983, 0.2428, 0.7336], ["In", 0.666, 0.5234, 0.7331], ["Ba", 0.8976, 0.4152, 0.193], ["O", 0.5241, 0.2787, 0.4038], ["O", 0.0407, 0.8112, 0.0791], ["Ba", 0.7016, 0.0333, 0.0266], ["O", 0.6805, 0.4139, 0.165], ["O", 0.5577, 0.635, 0.6655], ["O", 0.9876, 0.9924, 0.486], ["O", 0.4066, 0.4324, 0.7556], ["O", 0.0328, 0.0956, 0.2842], ["Ba", 0.9205, 0.9149, 0.2875], ["O", 0.1147, 0.864, 0.6971], ["O", 0.2834, 0.8037, 0.0821], ["O", 0.2634, 0.1382, 0.2435], ["O", 0.8511, 0.5455, 0.0297], ["In", 0.926, 0.1591, 0.1675], ["O", 0.8131, 0.7399, 0.1728], ["In", 0.7226, 0.3479, 0.0076], ["O", 0.2695, 0.1844, 0.5799], ["Ba", 0.6478, 0.8434, 0.2634], ["O", 0.0852, 0.4239, 0.6301], ["Ba", 0.6243, 0.4569, 0.4071], ["O", 0.8855, 0.9956, 0.8322], ["Ba", 0.1327, 0.7434, 0.2631], ["Ba", 0.3988, 0.285, 0.2453], ["O", 0.3206, 0.8876, 0.5072], ["O", 0.8006, 0.2155, 0.0683], ["In", 0.4196, 0.5598, 0.6497], ["O", 0.6641, 0.6565, 0.3541], ["O", 0.3843, 0.0907, 0.913], ["In", 0.8442, 0.6431, 0.3116], ["O", 0.2904, 0.6603, 0.7037], ["In", 0.937, 0.145, 0.4413], ["Ba", 0.4478, 0.2579, 0.5985], ["In", 0.4615, 0.4482, 0.9216], ["O", 0.8647, 0.86, 0.6429], ["O", 0.4999, 0.7294, 0.1832], ["Ba", 0.9796, 0.6993, 0.5904], ["O", 0.3595, 0.5765, 0.977], ["O", 0.0033, 0.6016, 0.2107], ["In", 0.2323, 0.779, 0.6016], ["Ba", 0.2388, 0.0397, 0.7579], ["Ba", 0.7064, 0.7319, 0.5558], ["Ba", 0.7219, 0.0029, 0.5518], ["O", 0.5218, 0.0618, 0.6441], ["Ba", 0.9614, 0.1837, 0.8735], ["O", 0.8384, 0.4968, 0.3855], ["O", 0.5291, 0.1414, 0.1297], ["Ba", 0.3851, 0.9732, 0.1057], ["O", 0.8926, 0.0163, 0.0963], ["O", 0.5961, 0.5506, 0.8958], ["O", 0.3697, 0.3307, 0.0125], ["O", 0.6113, 0.1175, 0.8689], ["O", 0.8183, 0.347, 0.855], ["Ba", 0.213, 0.4965, 0.4428], ["Ba", 0.1854, 0.7623, 0.907], ["In", 0.1259, 0.2361, 0.2803], ["O", 0.6483, 0.8719, 0.7512], ["O", 0.8117, 0.5874, 0.6842], ["O", 0.8951, 0.7509, 0.4207], ["O", 0.1651, 0.6969, 0.4778], ["O", 0.2038, 0.3741, 0.2766], ["Ba", 0.1821, 0.4875, 0.1089], ["In", 0.3702, 0.673, 0.1172], ["Ba", 0.1949, 0.0492, 0.4415], ["In", 0.4895, 0.202, 0.9737], ["O", 0.0656, 0.2455, 0.4606], ["O", 0.8635, 0.241, 0.3174], ["O", 0.7419, 0.0021, 0.3367], ["In", 0.5193, 0.9941, 0.8222], ["O", 0.2795, 0.6041, 0.2479], ["O", 0.1078, 0.0236, 0.9318], ["O", 0.0465, 0.2684, 0.123], ["O", 0.8954, 0.7873, 0.9155], ["O", 0.4018, 0.8915, 0.7519], ["Ba", 0.2112, 0.1914, 0.0029], ["Ba", 0.9251, 0.5108, 0.8369], ["Ba", 0.5022, 0.7441, 0.8587], ["In", 0.458, 0.9251, 0.5857], ["O", 0.5405, 0.9104, 0.9775], ["O", 0.0567, 0.1142, 0.6811], ["O", 0.8204, 0.1788, 0.5689], ["O", 0.1429, 0.2756, 0.8181], ["O", 0.6628, 0.4051, 0.6171], ["O", 0.0832, 0.5939, 0.9415], ["Ba", 0.8857, 0.3888, 0.5422], ["Ba", 0.6706, 0.1877, 0.2848], ["O", 0.5829, 0.3305, 0.9245], ["Ba", 0.203, 0.4651, 0.8006], ["In", 0.9844, 0.972, 0.6627], ["In", 0.7973, 0.8579, 0.8072], ["In", 0.9803, 0.928, 0.9734], ["In", 0.9457, 0.6779, 0.0567], ["In", 0.1262, 0.2599, 0.6331], ["O", 0.5643, 0.8547, 0.4722], ["O", 0.412, 0.5207, 0.4836]]}, "run_times": ["r²SCAN and HSE06 on the channel's crystal in our DFT code (8 atoms): 8 s on 16 vCPUs (Intel Xeon).", "melt, quench and vibrations of the glass with PET-MAD, 6 runs (99 atoms): 694 to 1,998 s each on 4 vCPUs (AMD EPYC, Intel Xeon).", "r²SCAN relaxation of the glass in our DFT code, 6 runs (99 atoms): 405 to 1,136 s each on 16 vCPUs (Intel Xeon).", "levels of the glass in our DFT code, once with HSE06 and twice with dielectric-dependent PBE0, 6 runs (99 atoms): 442 to 890 s each on 16 vCPUs (Intel Xeon).", "melt and quench of the insulator on the channel with PET-MAD, 10 runs (268 atoms): 1,232 to 2,537 s each on 16 vCPUs (AMD EPYC).", "r²SCAN relaxation of the stack in our DFT code, 10 runs (364 atoms): 293 to 583 s each on 16 vCPUs (Intel Xeon)."]}